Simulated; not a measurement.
{"formula": "AuPO4", "space_group": "C2/c", "property": "surface energy and band edges", "of": {"face": "(1 1 0)", "termination": "half a plane of Au, with 2 O at 1.18 Å beneath it as cut"}, "method": {"name": "r²SCAN on a slab, with HSE06 for the band edges that are marked so", "program": "dft", "known_error": "In our tests on ten faces, ionisation energies were on average 0.4 eV off in HSE06 and 0.8 in r²SCAN, and up to 1.1 and 1.7 too low (MgO), and seven faces' affinities 0.3 and 0.4 eV off on average, and up to 0.9 and 1.2; the surface energy is untested."}, "notes": ["The band edges given are the crystal's own.", "The surface stress is rough: in our test on one face of a metal, it went from 0.8 to 1.9 N/m with the mesh and the thickness.", "The cut leaves half of one plane on each side, and a face that ends in a whole plane can have very different values.", "The cut breaks 5.4 Au–O (1.98 to 1.99 Å) bonds per nm², for the two new faces together.", "The slab is bare and stoichiometric. A learned potential (PET-OMat) chose its cut and starting positions, from which r²SCAN relaxed it, with its middle held. A reconstruction may have been missed.", "The values leave out spin–orbit coupling.", "The remaining notes are on the crystal's structure and ground state.", "In our tests on compounds of Rh, Ir, Pd, Pt or Au with oxygen or a halogen, the gap in r²SCAN was typically 30 to 50% narrower than HSE06's, which may itself be too wide."], "caution": "Some of these results are doubtful; see the notes after them.", "structure": {"cell": {"a": 7.73, "b": 5.743, "c": 7.73, "beta": 97.72}, "sites": [["Au", "4c", 0.25, 0.25, 0], ["P", "4e", 0, 0.0757, 0.25], ["O", "8f", 0.0205, 0.2267, 0.0882], ["O", "8f", 0.1693, 0.069, 0.7858]], "relaxed_in": "r²SCAN", "starting_structure": "a calculated one from the Materials Project", "slab": {"atoms": 120, "thickness_A": 23.0, "surface_cell": {"a": 4.81, "b": 15.46, "gamma": 96.2}}}, "values": {"surface_energy_J_per_m2": 1.11, "ionisation_energy_eV": 8.4, "electron_affinity_eV": 6.16, "ionisation_energy_hse06_eV": 9.01, "electron_affinity_hse06_eV": 5.45, "work_function_eV": 8.14, "gap_at_face_eV": 0.0, "tensile_surface_stress_averaged_over_directions_N_per_m": -0.7, "outer_atoms_move_out_from_slab_middle_A": {"Au": -0.66}}, "ground_state": {"method": "r²SCAN", "program": "dft", "energy_above_hull_meV_per_atom": 0, "magnetic_order": "none"}, "notes_on_the_results": {"notes": ["The face has states of its own at the Fermi level. Moments or a larger reconstruction could open a gap and lower the energy.", "HSE06 was run on a mesh that is coarse for a slab with no gap, so its band edges are less sure.", "Another cut of this face gives 1.15 J/m², as the mean of its two sides.", "Another cut of this face, which the learned potential puts about as low or lower, wasn't calculated to the end or failed a check."]}, "run_times": {"this_property": ["The learned potential PET-OMat, first guess at the structure, which DFT may not use (12 atoms): 15 s on 4 vCPUs (AMD EPYC).", "The learned potential PET-OMat, screening and relaxations of candidate slabs, 3 runs (at most 128 atoms): from 2.9 min (1 face) to 12 min (14 faces) on 16 vCPUs (AMD EPYC), summing to 20 min.", "r²SCAN relaxation in a fixed cell (36 atoms, 8 k-points, cell with vacuum, 6 steps): 81 s on 4 vCPUs (Intel Xeon 6975P-C).", "r²SCAN relaxation in a fixed cell (60 atoms, 8 k-points, cell with vacuum, 7 steps): 5 s on one H100 GPU.", "r²SCAN relaxation in a fixed cell, 8 runs (cell with vacuum): from 46 s (48 atoms, 9 k-points, 8 steps) to 15 min (120 atoms, 20 k-points, 10 steps) on 16 vCPUs (Intel Xeon), summing to 44 min.", "r²SCAN single point, 6 runs: from 6 s (12 atoms, 90 k-points) to 76 s (60 atoms, 15 k-points, cell with vacuum) on 4 vCPUs, summing to 3.2 min.", "r²SCAN single point, 17 runs: from 12 s (24 atoms, 54 k-points) to 8.8 min (120 atoms, 48 k-points, cell with vacuum) on 16 vCPUs (Intel Xeon), summing to 44 min.", "r²SCAN single point with band energies, 3 runs (cell with vacuum): from 37 s (60 atoms, 15 k-points, bands at 29 k-points) to 9.8 min (120 atoms, 42 k-points, bands at 17 k-points) on 16 vCPUs, summing to 12 min.", "r²SCAN single point with band energies, 2 runs (12 atoms, bands at 1 k-point): 7 s (48 k-points) and 8 s (63 k-points) on 4 vCPUs (Intel Xeon).", "HSE06 single point with band energies (12 atoms, 63 k-points, bands at 3 k-points): 16 s on 16 vCPUs (Intel Xeon).", "HSE06 single point, 4 runs (cell with vacuum): from 69 s (36 atoms, 6 k-points) to 9.2 min (72 atoms, 10 k-points) on 16 vCPUs (Intel Xeon), summing to 20 min.", "Together these used 38 vCPU-hours and 5 s of an H100.", "These runs were for 5 cuts of its faces together."]}}